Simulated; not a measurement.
{"formula": "Bi7Ta3O18", "space_group": "P1", "property": "point defect", "of": {"defect": "Bi on Ta's site", "site": ["Ta", "1a", 0.828, 0.6462, 0.7936]}, "method": {"name": "r²SCAN supercell at one k-point, searched from several starting structures in PBEsol, corrected for its size, and set against HSE06's band edges", "program": "VASP 6.6.1, with our DFT code for the band edges and the permittivity, and pydefect 0.10.1 for the correction", "known_error": "This sort of defect wasn't checked systematically, but donors' levels deeper than 0.1 eV were 0.4 eV from measured ones on average, and anion vacancies' 0.6 eV; formation energies were 0.5 eV off for Schottky and Frenkel pairs, nearly all in halides, and a like calculation of neutral oxygen vacancies was 0.8 eV off."}, "notes": ["The band edges are HSE06's, by our DFT code, 3.7 eV apart. Aligned by the mean electrostatic potential, HSE06's valence-band top lies 0.47 eV below r²SCAN's, and its conduction-band bottom 0.21 eV above r²SCAN's, whose gap is 2.98 eV with the supercell's settings. These values leave out spin–orbit coupling, which narrows the ground state's gap by 0.33 eV. Unless it is said below, a deep level stays put while those edges move, so its depth changes by that edge's shift.", "An electron that might trap itself beside it wasn't sought. This Bi has no valence electron left to give once the defect's charge is 0, so at +2 the further holes are on the host's atoms, some of which may have formed a new bond. Only the nearest neighbours are listed, so longer bonds may be left out.", "The remaining notes are on the crystal's structure and ground state.", "With spin–orbit coupling a gap in r²SCAN is usually too narrow, so it needn't be nearer the real one than the gap without."], "caution": "Some of these results are doubtful; see the notes after them.", "structure": {"cell": {"a": 6.655, "b": 7.613, "c": 16.687, "alpha": 103.15, "beta": 94.23, "gamma": 90.06}, "sites": [["Bi", "1a", 0, 0, 0], ["Bi", "1a", 0.0025, 0.4811, 0.9764], ["Bi", "1a", 0.132, 0.0336, 0.5845], ["Bi", "1a", 0.1297, 0.5413, 0.6197], ["Bi", "1a", 0.2998, 0.9045, 0.7992], ["Bi", "1a", 0.3573, 0.3889, 0.7959], ["Bi", "1a", 0.4681, 0.7556, 0.016], ["Bi", "1a", 0.4751, 0.2534, 0.0173], ["Bi", "1a", 0.6162, 0.8046, 0.616], ["Bi", "1a", 0.6292, 0.2927, 0.5884], ["Bi", "1a", 0.669, 0.0984, 0.2009], ["Bi", "1a", 0.7206, 0.5939, 0.1897], ["Bi", "1a", 0.9013, 0.7033, 0.4116], ["Bi", "1a", 0.9587, 0.2159, 0.4048], ["Ta", "1a", 0.1915, 0.8427, 0.188], ["Ta", "1a", 0.1952, 0.341, 0.1902], ["Ta", "1a", 0.418, 0.4611, 0.4167], ["Ta", "1a", 0.4237, 0.9566, 0.4119], ["Ta", "1a", 0.828, 0.6462, 0.7936], ["Ta", "1a", 0.8334, 0.1417, 0.7908], ["O", "1a", 0.1228, 0.579, 0.7598], ["O", "1a", 0.1276, 0.1781, 0.7781], ["O", "1a", 0.1179, 0.505, 0.434], ["O", "1a", 0.1239, 0.9272, 0.4443], ["O", "1a", 0.1348, 0.5978, 0.2007], ["O", "1a", 0.1625, 0.3143, 0.0606], ["O", "1a", 0.1655, 0.739, 0.0616], ["O", "1a", 0.2421, 0.0777, 0.1605], ["O", "1a", 0.2882, 0.8222, 0.6656], ["O", "1a", 0.303, 0.9275, 0.2993], ["O", "1a", 0.3086, 0.9812, 0.9652], ["O", "1a", 0.3179, 0.3677, 0.2978], ["O", "1a", 0.316, 0.4717, 0.9347], ["O", "1a", 0.333, 0.3243, 0.6473], ["O", "1a", 0.3575, 0.2192, 0.4375], ["O", "1a", 0.4568, 0.9779, 0.5372], ["O", "1a", 0.4601, 0.563, 0.5369], ["O", "1a", 0.4711, 0.6983, 0.3952], ["O", "1a", 0.4912, 0.3664, 0.156], ["O", "1a", 0.4913, 0.7872, 0.1577], ["O", "1a", 0.5472, 0.1005, 0.8026], ["O", "1a", 0.553, 0.7032, 0.8035], ["O", "1a", 0.6449, 0.0378, 0.0725], ["O", "1a", 0.6947, 0.0068, 0.4012], ["O", "1a", 0.6992, 0.4034, 0.4058], ["O", "1a", 0.7378, 0.5294, 0.0644], ["O", "1a", 0.7766, 0.5397, 0.6687], ["O", "1a", 0.7744, 0.1382, 0.6723], ["O", "1a", 0.798, 0.41, 0.8208], ["O", "1a", 0.8812, 0.7813, 0.5385], ["O", "1a", 0.8872, 0.8817, 0.764], ["O", "1a", 0.9038, 0.1604, 0.912], ["O", "1a", 0.9113, 0.8939, 0.197], ["O", "1a", 0.9153, 0.2987, 0.2016], ["O", "1a", 0.9311, 0.7474, 0.9066], ["O", "1a", 0.9693, 0.2572, 0.533]], "relaxed_in": "r²SCAN", "starting_structure": "a measured one from the Crystallography Open Database"}, "values": {"stable_charges": null, "transition_levels": null, "formation_energy_with_fermi_level_at_valence_band_top_eV": null, "formation_energy_with_fermi_level_in_mid_gap_eV": null}, "ground_state": {"method": "r²SCAN", "program": "our DFT code", "energy_above_hull_meV_per_atom": 3, "magnetic_order": "none"}, "notes_on_the_results": {"notes": ["Charges from +2 to −2 were calculated, in a supercell of 112 atoms whose images lie 10.1 Å apart. There, at one mean-value k-point, away from Γ, VASP relaxed 17 defect structures with PBEsol, and then, with r²SCAN, the best at each charge that the defect held. A relaxation stops, often at its first step in the second functional, once it is predicted to gain under 4 meV more in the first or 8 meV in the second, and that gain is counted. One that runs out of steps may have up to 50 meV left. The size correction (after Kumagai and Oba) uses a static permittivity of 36 to 100 by axis. Of three sites it is on the one that is lowest at a charge of 0, by 0.17 and 0.19 eV in PBEsol. Its other charges were started only there, and on another site its levels may differ. Of the six sites that Ta has, only three were calculated.", "The defect's levels aren't settled, since the search for a trapped hole found only one that has at most a quarter of its orbital on any one atom, and whose depth this method can't give. Such a carrier can still be a small polaron that one atom shares with its neighbours. By r²SCAN or r²SCAN+rVV10, with the self-interaction taken out, most that we examined had over two thirds of their orbital on seven atoms.", "What follows is what came out all the same, and none of it is settled. As the Fermi level rises through the gap, the defect's charge goes from +2 to 0, then −2. (+2/0) isn't settled: at a charge of +1, its electron might trap itself in so polar a crystal, and no distortion that would trap it was calculated. Whatever that state's energy, the charges +2 and 0 cross 0.80 eV above the valence-band top and 2.87 eV below the conduction-band bottom. The charge of 0 may not be stable at all, since the state at a charge of +1 may lie lower. (0/−2) lies 1.49 eV above the valence-band top and 2.17 eV below the conduction-band bottom. It takes more than one electron at once (negative U), and there the charge −1 lies 0.30 eV higher.", "At a charge of 0, it has 6 O at 2.06 to 2.13 Å, where Ta had 6 O at 1.89 to 2.11 Å. At a charge of +2, it has 6 O at 2.07 to 2.14 Å, where Ta had 6 O at 1.89 to 2.11 Å. At a charge of −2, it has 6 O at 2.25 to 2.36 Å, where Ta had 6 O at 1.89 to 2.11 Å, and 2 O atoms have moved 0.8 Å away from the defect's site.", "Formation energy, not settled: 0.40 eV with the Fermi level in mid-gap (−0.52 eV at the valence-band top and −3.26 eV at the conduction-band bottom), under the conditions of growth that favour the defect most, with chemical potentials, counted from the elements at 0 K, of −1.59 eV for Bi and −8.61 eV for Ta, in equilibrium with O₂ gas at 1000 K and 1 bar and solid Bi₃TaO₇ (structure by analogy). Under the conditions that favour it least, it costs 1.06 eV more. Where the energy is below zero, the defect would form until it had moved the Fermi level. These energies put the crystal 3 meV per atom above its competing phases of other formulas, which is within the functional's error, so it is taken as level with them, which narrows the chemical potentials' range or fixes them.", "At a charge of 0 the defect can capture an electron from the conduction-band bottom, which frees 1.87 eV. Its luminescence isn't settled, since its levels aren't, so these numbers are only for information. The atoms then move, by 13.8 amu^½ Å in mass-weighted distance, and give 1.14 eV to phonons, so the emission peaks at 0.73 eV. Of that relaxation, 0.28 eV is the correction for the cell's size, mostly for the ions' polarisation beyond it. The motion and its forces are only those within the cell. By the forces that set off that motion, the phonons' mean energy is 66 meV, and so the Huang–Rhys factor is 17. That makes the band 0.65 eV wide at half its height in the cold, and 0.70 eV at 300 K. The two states' parabolas cross 0.12 eV up, which is the classical barrier to capture without light. Any error in HSE06's gap passes into these energies. This capture is at the level (0/−1), 1.79 eV above the valence-band top and 1.87 eV below the conduction-band bottom. That isn't among the levels above, since the state at a charge of −1 misses being stable by 0.30 eV where it comes nearest. In that state, with one unpaired electron and 85% of the atoms' spin on one Bi and six O, it has 6 O at 2.19 to 2.26 Å, where Ta had 6 O at 1.89 to 2.11 Å.", "These further numbers aren't settled. A state at a charge of +1 isn't counted, since a carrier might trap itself more deeply. If it is counted, then by r²SCAN's own states, at +2, +1, 0, −1 and −2, the metastable (+2/+1) lies 1.37 eV above the valence-band top. A carrier in a wide orbital is counted from its band edge there, and moves with it from r²SCAN to HSE06. The energy of a hole in a wide orbital depends on the cell. At its one k-point, the perfect crystal's highest filled level lies 0.00 eV below the valence-band top. At a charge of +1 the search for a trapped hole found one that is bound by 0.62 eV, but only 24% of it lies on its leading atom. The distortion that traps the hole costs 0.75 eV, so that its light would peak at 2.29 eV.", "The remaining notes are on the crystal's structure and ground state.", "The ground state's band edges weren't searched for again with spin–orbit coupling, so its gap with that may be too wide.", "Without spin–orbit coupling, a wide gap in r²SCAN of an oxide of Bi is typically within about 10% of the measured edge of absorption."]}, "run_times": {"this_property": ["Our DFT code, r²SCAN single point (56 atoms, 12 k-points): 28 s on 16 vCPUs (AMD EPYC).", "Our DFT code, HSE06 single point with band energies (56 atoms, 9 k-points, bands at 3 k-points): 6.4 min on 32 vCPUs (AMD EPYC).", "Our DFT code, r²SCAN single point with band energies (56 atoms, 32 k-points, bands at 4 k-points): 45 s on 16 vCPUs (AMD EPYC).", "Our DFT code, r²SCAN DFPT Γ-point phonons, permittivity and Born charges with their ground state (56 atoms, 12 k-points, further k-points of its own for the field's response): 12 min on 16 vCPUs (AMD EPYC).", "pydefect, finite-size charge corrections, 27 runs: 2 to 11 s each on 4 vCPUs (AMD EPYC), summing to 1.9 min.", "Its runs, timed or not, include those on the perfect crystal, and any on an element, but not those behind its hull of competing phases."]}}